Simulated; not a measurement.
{"formula": "CaMn2As2", "space_group": "P-3m1", "property": "quasiparticle band gap", "method": {"name": "G₀W₀ from r²SCAN, without phonons or spin–orbit coupling, but for the values that name the coupling", "program": "VASP 6.6.1", "known_error": "In our tests on 16 magnetic insulators of 3d metals, G₀W₀ from r²SCAN missed the measured gap, mostly an optical one, by 0.35 eV on average and by 1.1 at worst, and was usually too narrow."}, "notes": ["VASP gives the quasiparticle levels, in the ground state's magnetic order, and our own scripts extrapolate them in k-points and basis and interpolate them between k-points.", "Coordinates of k are in the reciprocal axes of the conventional cell.", "The remaining notes are on the crystal's structure and ground state.", "A non-collinear magnetic order, of which none was calculated, may be lower.", "r²SCAN can choose the wrong magnetic order, or give one to a crystal that really has none."], "caution": "The crystal's structure or ground state is in some doubt; see the notes after the results.", "values": {"band_gap_eV": 0.92, "gap_type": "indirect", "valence_top_at": "Γ", "conduction_bottom_at": "M", "least_direct_gap_eV": 1.91, "least_direct_gap_at": "near k = (0.08, 0, 0)", "numerical_error_eV": 0.07, "band_gap_with_spin_orbit_eV": 0.85, "band_gap_in_r²SCAN_eV": 0.38, "quasiparticle_weight_at_valence_top": 0.73, "quasiparticle_weight_at_conduction_bottom": 0.72}, "structure": {"cell": {"a": 4.225, "c": 6.968}, "sites": [["Ca", "1a", 0, 0, 0], ["Mn", "2d", "1/3", "2/3", 0.3797], ["As", "2d", "1/3", "2/3", 0.7414]], "relaxed_in": "r²SCAN", "starting_structure": "a calculated one from the Materials Project"}, "ground_state": {"method": "r²SCAN", "program": "our DFT code", "energy_above_hull_meV_per_atom": 0, "band_gap_eV": 0.39, "magnetic_order": "antiferromagnetic"}, "notes_on_the_results": {"notes": ["By their charge within the atoms' spheres, the states at the top are 36% Mn d and 22% As p, and those at the bottom 40% Mn d. In these runs r²SCAN's own gap is 0.38 eV. The electrons' permittivity ε∞, in the RPA on r²SCAN's orbitals, is 10.0 on the finest mesh, and 12.2 on the one before. The quasiparticles' weights Z are 0.73 at the top and 0.72 at the bottom.", "Convergence: meshes of 8, 18 and 36 k-points, with the screening and the empty bands cut off at 100 eV, put the two edge states 0.92 eV apart. Extrapolating the mesh changes that by +0.02 eV, and extrapolating the basis by −0.03 eV. These steps are numerical, and only their sum is G₀W₀'s gap. The basis's effect was found on a coarse mesh, with cutoffs of up to 400 eV, and carried to these states by a fit on their orbitals. The gap's numerical error is about ±0.07 eV, mostly from the k-mesh.", "With spin–orbit coupling and the spins along c, the gap is 0.85 eV. The shifts are those of like states in self-consistent r²SCAN+U, at the edges' k-points and others near them in energy. That run has a U of 4 eV, starts from the collinear filling of the d orbitals, and tries no other.", "The remaining notes are on the crystal's structure and ground state.", "Learned potentials relaxed some other structures of this formula and put them higher, and DFT didn't calculate them, so one may still be lower.", "In rougher runs, whose k-points may differ, another magnetic order lies only 0.3 meV per Mn above the one that is given, and has a gap in r²SCAN that is about 0.6 eV wider."]}, "run_times": {"this_property": ["Our DFT code, r²SCAN single point with band energies (5 atoms, 450 k-points, bands at 8 k-points, spin-polarised): 35 s on 4 vCPUs (Intel Xeon Platinum 8124M)."]}}